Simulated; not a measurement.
{"formula": "Sc11Ni4Ga9", "space_group": "Cmmm", "property": "magnetic ground state among collinear orders", "method": {"name": "r²SCAN", "program": "dft", "known_error": "On metals of V to Ni other than oxides and halides in our tests, it told rightly whether a magnet has a net moment or is an antiferromagnet in 82 of 96, made strong magnets' net moments 14% too large on average, and gave moments to 13 of 22 that have no magnetic order. Its competing phases and elements may have used any of our builds. Put on one zero, their energies agreed within 0.13 meV per atom in nine of ten, but about one magnetic run in fifty ended in another state."}, "values": {"magnetic_order": "none", "kind_of_order_is_decided_in_this_method": true, "net_moment_μB_per_formula_unit": 0.0}, "structure": {"cell": {"a": 12.999, "b": 19.562, "c": 3.279}, "sites": [["Sc", "2a", 0, 0, 0], ["Sc", "4g", 0.3073, 0, 0], ["Sc", "4i", 0, 0.162, 0], ["Sc", "4i", 0, 0.3726, 0], ["Sc", "8p", 0.2412, 0.1714, 0], ["Ni", "8q", 0.1539, 0.3983, 0.5], ["Ga", "2c", 0.5, 0, 0.5], ["Ga", "8q", 0.1035, 0.2655, 0.5], ["Ga", "8q", 0.1472, 0.0708, 0.5]], "relaxed_in": "r²SCAN", "starting_structure": "a calculated one from the Alexandria database"}, "ground_state": {"method": "r²SCAN", "program": "dft", "energy_above_hull_meV_per_atom": 0}, "notes_on_the_results": {"notes": ["No lower state came from starting with parallel or opposed spins."]}}